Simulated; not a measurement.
{"formula": "Cs2RbCr2Cl7", "space_group": "I4/mmm", "property": "band gap", "method": {"name": "HSE06, without phonons or spin–orbit coupling", "program": "dft", "known_error": "In our tests on 44 magnetic insulators of 3d metals, HSE06 missed the measured gap, mostly an edge of absorption, by 0.7 eV on average, and was usually too wide."}, "notes": ["The least direct gap is taken within one spin.", "HSE06 can hold up moments and open a false gap in a compound that is really a metal, as many with one d electron or a mixed valence are.", "Coordinates of k are in the reciprocal axes of the conventional cell.", "The remaining notes are on the crystal's structure and ground state.", "r²SCAN+U+rVV10 can choose the wrong magnetic order, or give one to a crystal that really has none."], "caution": "Some of these results are doubtful; see the notes after them.", "structure": {"cell": {"a": 5.015, "c": 26.448}, "sites": [["Cs", "4e", 0, 0, 0.1823], ["Rb", "2a", 0, 0, 0], ["Cr", "4e", 0, 0, 0.4068], ["Cl", "2b", 0, 0, 0.5], ["Cl", "4e", 0, 0, 0.3134], ["Cl", "8g", 0, 0.5, 0.0907]], "relaxed_in": "r²SCAN+U+rVV10 (U = 1 eV on Cr)", "starting_structure": "a calculated one from the Alexandria database"}, "values": {"band_gap_eV": 0.5, "gap_type": "indirect", "valence_top_at": "zone-boundary point k = (0.5, 0.5, 0)", "conduction_bottom_at": "Γ", "least_direct_gap_eV": 1.12, "least_direct_gap_at": "zone-boundary point k = (0.5, 0.5, 0)", "sizes_of_the_largest_moments_within_atomic_spheres_μB": {"Cr": 3.5}}, "ground_state": {"method": "r²SCAN+U+rVV10", "program": "dft", "energy_above_hull_meV_per_atom": 20, "band_gap_eV": 0.0, "magnetic_order": "ferromagnetic", "kind_of_order_is_decided_in_this_method": false}, "notes_on_the_results": {"notes": ["Those differ slightly, which adds to the error of any difference between the runs, and can by itself fail a check.", "Both edges belong to the majority spin.", "The structure was relaxed as a metal's, since r²SCAN+U+rVV10 leaves it no gap.", "The remaining notes are on the crystal's structure and ground state.", "The magnetic order is undecided, since the lowest states are too close to rank with confidence.", "The Cr ions lie on a symmetry axis and, by a rough count from the net moment, may have their d level partly filled, and no run started from a Jahn–Teller distortion that alternates from ion to ion. So r²SCAN+U+rVV10 could have missed a gap that needs such a distortion, or an order of the orbitals or charges.", "The crystal comes out as a metal with its U, which suits insulators: a U favours moments, and an order of charges or orbitals that would open a gap can be missed."]}, "run_times": {"this_property": ["HSE06 single point with band energies, 2 runs (12 atoms, 49 k-points, bands at 4 k-points, spin-polarised): 30 to 59 s each on 16 vCPUs.", "HSE06 single point with band energies (12 atoms, 49 k-points, bands at 4 k-points, spin-polarised): 45 s on 32 vCPUs (Intel Xeon).", "PBEsol+U single point, 2 runs (12 atoms, 9 k-points, spin-polarised): 7 to 8 s each on 4 vCPUs (Intel Xeon).", "PBEsol+U search for the lowest filling of the orbitals (12 atoms, 9 k-points, spin-polarised, light settings): 39 s on 4 vCPUs (Intel Xeon).", "PBEsol+U single point, 4 runs (12 atoms, 9 k-points, spin-polarised): 7 to 9 s each on 4 vCPUs (Intel Xeon), summing to 34 s.", "Together these used 54 vCPU-minutes."]}}